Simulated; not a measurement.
{"formula": "ScZn11Ge", "space_group": "C2/m", "property": "optical response and colour of a metal", "method": {"name": "r²SCAN", "program": "dft", "known_error": "In our tests on 21 metals, its reflectance near 633 nm missed the measured one by 4 percentage points in the median, but by 19 to 28 in copper, TiN and AuAl₂, and in an earlier test by 38 in VN."}, "notes": ["The spectrum is that of independent particles, without local fields or spin–orbit coupling. The free electrons' damping isn't calculated, but taken as 0.1 eV. The transitions between bands are smeared by 0.1 eV, and their lifetimes, which would smooth peaks and dips, are left out.", "A reflectance is a flat surface's at normal incidence, and the colour is that of its mirror reflection in daylight. They and ε are means over polarisations. The film is free-standing and has that mean ε, and the sunlight is AM1.5G. The sphere is far smaller than the wavelength, and a value for a range is a mean over photon energy. The dip is the lowest clear local minimum from 390 to 750 nm, and its place is only rough.", "The lowest plasmon is taken as the first energy at which ε₁ rises through zero with an ε₂ under 2, or under 5 if that zero is sharp. The strongest peak of energy loss can lie far higher. Over 8 eV ε₁ often grazes zero, so the plasmon can be many eV wide, and another zero could have counted. Its energy hasn't been tested against measurement."], "values": {"unscreened_plasma_energy_of_free_electrons_eV": 5.33, "least_unscreened_plasma_energy_over_polarisations_eV": 4.68, "polarisation_of_plasmon_and_onset": "in the direction in which the crystal conducts best", "lowest_plasmon_eV": 12.98, "interband_onset_eV": null, "reflectance_percent": {"450 nm": 70, "550 nm": 69, "633 nm": 69, "650 nm": 68}, "permittivity_at_633_nm": {"ε1": -9.9, "ε2": 41}, "dip_in_reflectance": {"wavelength_nm": 720, "reflectance_percent": 67}, "interband_ε2": {"0.5 eV": 82, "0.75 eV": 59, "1 eV": 59, "1.25 eV": 54, "1.5 eV": 44, "2 eV": 39, "3 eV": 22, "5 eV": 3.9}, "plasmonic_quality_−ε1/ε2_at_633_nm": 0.24, "colour_CIELAB": {"L*": 87, "a*": 0, "b*": -1, "C*": 1}, "sunlight_absorbed_by_an_opaque_piece_percent": 29, "daylight_through_a_10_nm_film_percent": 10, "width_of_hyperbolic_range_eV": 0.0, "absorption_of_a_small_sphere_in_water_um2_per_um3": {"400 to 700 nm": 7.6, "700 to 1350 nm": 2.9}, "mean_interband_ε2_from_800_to_2500_nm": 57}, "structure": {"cell": {"a": 5.253, "b": 12.284, "c": 6.648, "beta": 113.32}, "sites": [["Sc", "2a", 0, 0, 0], ["Zn", "2d", 0, 0.5, 0.5], ["Zn", "4e", 0.25, 0.25, 0], ["Zn", "8j", 0.0962, 0.3916, 0.212], ["Zn", "8j", 0.1926, 0.1789, 0.3509], ["Ge", "2c", 0, 0, 0.5]], "relaxed_in": "r²SCAN", "starting_structure": "a calculated one from the Alexandria database"}, "ground_state": {"method": "r²SCAN", "program": "dft", "energy_above_hull_meV_per_atom": 85, "magnetic_order": "none"}, "notes_on_the_results": {"notes": ["The free electrons' plasma energy is 5.33 eV (6.2 at 9° from a, 5.0 nearly perpendicular to the ab plane and 4.7 along b). The plasmon is given for light polarised in the direction in which the crystal conducts best. With the transitions between bands, the lowest plasmon lies at 12.98 eV, where that polarisation's ε₁ rises through zero and ε₂, with the free electrons' part, is 0.63.", "For light polarised in the direction in which the crystal conducts best, the ε₂ of the transitions between bands is already over 1 at 0.3 eV, the lowest energy that is looked at, so no onset is given. A clear window, in which it stays under 1 just above the plasmon, is looked for only where the plasmon lies under 5 eV.", "At 633 nm, depending on the polarisation, the reflectance runs from 67 to 71%, a contrast of 5 points by the unrounded values.", "The absorption of a small sphere of it in water has no strong, clear peak between 0.5 and 5 eV, but rises to 54 μm² per μm³ by 5 eV. The sphere's plasmon needs ε₁ near −3.5 and a small ε₂.", "From 0.92 eV to 1.22 eV, ε₁ is negative for one polarisation and positive for another, and that is the widest of several such stretches. But to count as hyperbolic it has to be larger in size than ε₂ in both, and no such range is 0.05 eV wide. Within that stretch it comes nearest at 1.08 eV, where ε is −23 + 70i nearly perpendicular to the bc plane and 1.8 + 51i at 6° from c."]}, "run_times": {"this_property": ["r²SCAN single point with independent-particle optics (13 atoms, 375 k-points, 145 bands, k·p interpolation between the k-points): 36 s on 16 vCPUs (AMD EPYC)."]}}